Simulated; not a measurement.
{"formula": "CoZn2", "space_group": "Cmcm", "property": "magnetic moments under pressure", "method": {"name": "r²SCAN, from cells of slightly less and more volume with the shape and atoms relaxed, at 0 K", "program": "dft", "known_error": "In our tests of r²SCAN on three strongly magnetic metals, the net moment's fall with pressure was within 12% of the measured one in two of them, but three times too small in YFe₂, and in 29 crystals whose d ln m/d ln V was 1 or more, another meta-GGA found no magnetic order in half, and typically differed by a factor of two in the rest."}, "notes": ["The remaining notes are on the crystal's structure and ground state.", "r²SCAN puts the magnetic metals Cr, Fe and Co too low in energy beside many of their compounds, so one that has been made can seem unstable, most of all where that element is among its competing phases.", "r²SCAN can give a metal moments that are too large, or that the real one lacks, and can choose the wrong order."], "caution": "The crystal's structure or ground state is in some doubt; see the notes after the results.", "structure": {"cell": {"a": 2.556, "b": 13.703, "c": 4.25}, "sites": [["Co", "4c", 0, 0.1149, 0.25], ["Zn", "4c", 0, 0.4479, 0.25], ["Zn", "4c", 0, 0.7798, 0.25]], "relaxed_in": "r²SCAN", "starting_structure": "a calculated one from the Open Quantum Materials Database"}, "values": {"log_moment_slope_with_log_volume": 1.35, "hydrostatic_bulk_modulus_GPa": 134}, "ground_state": {"method": "r²SCAN", "program": "dft", "energy_above_hull_meV_per_atom": 74, "magnetic_order": "antiferromagnetic"}, "notes_on_the_results": {"notes": ["With 2% less and more volume (steps of 0.02 in ln V), and the shape and atoms relaxed, in the same magnetic order, the pressure changes by +2.81 and −2.54 GPa, which is a bulk modulus of 134 GPa. Each 1% of volume changes a by 0.32%, b by 0.35% and c by 0.32%.", "The integral of the spin density's size, which is 0.59 μB per atom, changes by −2.72% when squeezed and by +2.69% when stretched, so d ln m/d ln V is 1.35.", "The remaining notes are on the crystal's structure and ground state.", "In its magnetic order, a distortion shifts atoms by up to 0.03 Å, which is averaged out in the structure that is given."]}, "run_times": {"this_property": ["r²SCAN relaxation in a fixed cell, 7 runs (12 atoms, 640 k-points, spin-polarised): from 22 s to 59 s (both of those: 3 steps) on 16 vCPUs, summing to 3.8 min."]}}